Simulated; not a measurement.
{"formula": "Ag2CdSnSe3S", "space_group": "Cm", "property": "point defect", "of": {"defect": "In on Cd's site"}, "method": {"name": "HSE06 supercell at one k-point, with the atoms held where r²SCAN+rVV10 left them after a search in PBEsol, and corrected for its size", "program": "VASP 6.6.1, with our DFT code for the band gap and the permittivities, and pydefect 0.10.1 for the correction", "known_error": "Twenty donors' levels were 0.13 eV from measured ones on average, but the eight deeper than 0.1 eV were 0.3 off and the worst 1.2."}, "notes": ["A shallow level's depth isn't the hybrid's own, since the model takes its mass and permittivity from the study in r²SCAN.", "The remaining notes are on the crystal's structure and ground state.", "r²SCAN+rVV10 puts Cu's and Ag's filled d levels too high, so such a compound's gap is typically 0.6 to 1.1 eV too narrow, and can close."], "caution": "Some of these results are doubtful; see the notes after them.", "values": {"host_band_gap_eV": 0.82, "stable_charges": [1, 0], "transition_levels": [{"charges": "+1/0", "above_valence_band_eV": 0.81, "below_conduction_band_eV": 0.01, "kind": "shallow donor"}]}, "structure": {"cell": {"a": 8.29, "b": 8.4, "c": 7.368, "beta": 123.9}, "sites": [["Ag", "4b", 0, 0.2329, 0], ["Cd", "2a", 0.4971, 0, 0.4806], ["Sn", "2a", 1.0028, 0, 0.4867], ["Se", "2a", 0.6324, 0, 0.2278], ["Se", "4b", 0.1202, 0.2434, 0.7351], ["S", "2a", 0.1245, 0, 0.253]], "relaxed_in": "r²SCAN+rVV10", "starting_structure": "a calculated one from the Open Quantum Materials Database"}, "ground_state": {"method": "r²SCAN+rVV10", "program": "our DFT code", "energy_above_hull_meV_per_atom": 18, "magnetic_order": "none"}, "notes_on_the_results": {"notes": ["Charges from +1 to −1 were calculated, in a supercell of 48 atoms whose images lie 11.2 Å apart. There, at one mean-value k-point, away from Γ, VASP relaxed ten defect structures with PBEsol, and then, with r²SCAN+rVV10, the best at each charge that the defect held. A relaxation stops, often at its first step in the second functional, once it is predicted to gain under 4 meV more in the first or 8 meV in the second, and that gain is counted. One that runs out of steps may have up to 50 meV left. The size correction (after Kumagai and Oba) uses a static permittivity of 9.9 to 11.5 by axis, from our DFT code's perturbation theory with r²SCAN. That functional gives this crystal a direct gap of only 0.28 eV, so the permittivity is a rough one, from a coarse k-mesh that avoids the points of high symmetry.", "VASP then ran HSE06 on two of the defect's structures and on the perfect cell, with the atoms held. Those are the states that were stable in r²SCAN or might become so, and the hybrid hasn't tested any other charge. The valence-band top is the perfect cell's highest level, moved by r²SCAN's step from its k-point to the true top, and the gap of 0.8 eV is HSE06's by our DFT code. These values leave out spin–orbit coupling, which narrows the ground state's gap by 0.03 eV.", "As the Fermi level rises through the gap, the defect's charge goes from +1 to 0. (+1/0) is shallow: no deeper state of its electron was found, and a hydrogen-like model with a calculated band mass of 0.097 free-electron masses binds it by roughly 0.011 eV. No negative state was found to be stable in the gap.", "Counting from the valence-band top, the study from r²SCAN+rVV10's energies, in the same gap, has (+1/0) shallow, about 0.011 eV from the conduction-band bottom by a hydrogen-like model.", "At a charge of +1, it has 1 S at 2.52 Å and 3 Se at 2.62 Å, where Cd had 1 S at 2.56 Å and 3 Se at 2.66 Å.", "At a charge of −1 the extra electrons spread widely from each of the search's usual starting structures that settled in PBEsol, whose conduction band lies too low. So four distorted starting structures were relaxed again at a k-point where that band lies 0.17 eV higher. None gave a settled structure with those electrons localised in the gap. A DX centre isn't ruled out.", "With so narrow a gap in r²SCAN the bands are far from parabolic, so the band mass is rough, and so is a shallow level's depth. Only the nearest neighbours are listed, so longer bonds may be left out."]}, "run_times": {"this_property": ["Our DFT code, r²SCAN single point, 2 runs (8 atoms): 12 s (45 k-points) and 30 s (180 k-points) on 4 vCPUs (AMD EPYC).", "Our DFT code, r²SCAN single point with band energies (8 atoms, 120 k-points, bands at 172 k-points): 19 s on 16 vCPUs (AMD EPYC).", "Our DFT code, r²SCAN single point with band energies, 2 runs (8 atoms): 17 s (100 k-points, bands at 4 k-points) and 21 s (120 k-points, bands at 5 k-points) on 4 vCPUs (AMD EPYC).", "Our DFT code, HSE06 single point with band energies, 2 runs (8 atoms, 75 k-points): 1.8 min (bands at 1 k-point) and 2.6 min (bands at 5 k-points) on 16 vCPUs.", "Our DFT code, HSE06 single point (8 atoms, 75 k-points): 2.3 min on 16 vCPUs (Intel Xeon).", "Our DFT code, r²SCAN DFPT permittivity and Born charges with their ground state (8 atoms, 45 k-points): 2.2 min on 16 vCPUs (AMD EPYC).", "Our DFT code, r²SCAN DFPT Γ-point phonons with their ground state (8 atoms, 45 k-points): 7.6 min on 16 vCPUs (AMD EPYC).", "pydefect, finite-size charge corrections, 11 runs: 2 to 3 s each on 4 vCPUs, summing to 23 s.", "Its runs, timed or not, include those on the perfect crystal, and the semilocal search for the defect's structures."]}}